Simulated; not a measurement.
{"formula": "TaW3", "space_group": "Immm", "property": "core-level shift in X-ray photoemission", "of": {"line": "W 4f", "reference": "tungsten, in space group 229"}, "method": {"name": "r²SCAN without spin–orbit coupling, with a core electron lifted to the Fermi level on one atom in a supercell of 36 atoms, and the valence electrons relaxed (ΔSCF). Our own script subtracts the reference crystal's result", "program": "VASP 6.6.1", "known_error": "In our tests on 43 lines of metals it missed the measured shifts by 0.3 eV on average, and Pd's and Pt's in intermetallics were about 0.6 too high."}, "notes": ["The sites of W are numbered as the structure lists them, and a value without a site is the mean over its atoms.", "A positive shift is a higher binding energy than the reference's. The initial-state part is from the level's depth in the ground state, and the screening part is positive where the hole is screened less well than in the reference. Satellites, vibrations and surfaces are left out.", "The level's depth is from the crystal's own cell, and the screening part from two runs of the supercell with the same settings, with the hole and without. There the hole's atom is a species of its own, and the others may have softer PAW files.", "The reference was calculated at its measured structure."], "structure": {"cell": {"a": 3.196, "b": 4.516, "c": 9.052}, "sites": [["Ta", "2a", 0, 0, 0], ["W", "2c", 0.5, 0.5, 0], ["W", "4j", 0.5, 0, 0.2535]], "relaxed_in": "r²SCAN", "starting_structure": "a calculated one from the Open Quantum Materials Database"}, "values": {"binding_energy_from_the_fermi_level_eV": 30.92, "binding_energy_shift_eV": -0.48, "initial_state_part_eV": -0.49, "screening_part_eV": 0.01, "binding_energy_from_the_fermi_level_by_site_eV": {"W1": 30.83, "W2": 30.97}, "binding_energy_shift_by_site_eV": {"W1": -0.57, "W2": -0.43}, "initial_state_part_by_site_eV": {"W1": -0.59, "W2": -0.43}, "screening_part_by_site_eV": {"W1": 0.02, "W2": 0.0}, "counted_from": "the Fermi level", "reference_counted_from": "the Fermi level"}, "ground_state": {"method": "r²SCAN", "program": "our DFT code", "energy_above_hull_meV_per_atom": 5, "magnetic_order": "none"}, "run_times": {"this_property": ["VASP, r²SCAN ground state with its core levels, 2 runs: 26 s (1 atom, 24×24×24 k-mesh) and 2.0 min (4 atoms, 3,456 k-points) on 16 vCPUs (AMD EPYC).", "VASP, r²SCAN ΔSCF core-level binding energy from a ground state and a core-hole run, 3 runs: from 5.2 min (27 atoms, 4×4×4 k-mesh) to 13 min (36 atoms, 48 k-points) on 16 vCPUs, summing to 29 min.", "Together these used 8.5 vCPU-hours.", "Its runs, timed or not, include those on its reference."]}}